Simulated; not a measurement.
{"title": "A matched pair for the selective deposition of Ru: Ru(EtCp)(dmpd), with EtOH as the inhibitor, on TiN(100) and on SiO₂", "precursor": "Ru(EtCp)(dmpd) [(2,4-dimethylpentadienyl)(ethylcyclopentadienyl)ruthenium]", "inhibitor": "EtOH [ethanol]", "co-reactant": "H₂ [hydrogen]", "series": ["Selective deposition: each precursor, after EtOH [ethanol], on two surfaces. The first is bare TiN(100), and the second is amorphous SiO₂ with 4.1 OH per nm²", "Selective deposition: Ru(EtCp)(dmpd) [(2,4-dimethylpentadienyl)(ethylcyclopentadienyl)ruthenium], after each inhibitor, on two surfaces. The first is bare TiN(100), and the second is amorphous SiO₂ with 4.1 OH per nm²"], "method": "Plane-wave PAW DFT, on periodic slabs. Learned potentials quenched any glass and proposed the poses and paths, and r²SCAN+rVV10 refined the lowest, so it gives the structures, bond lengths and charges. The other functionals' energies are single points on those structures, with hybrids only where the slab has a gap. A lower pose or path may exist, and only a few sorts of first reaction were searched. On a layer those were up to three sorts at what is left of the surface, and one attack on the inhibitor.", "known_errors": "Such calculations failed our test of whether they predict a measured selectivity. A kinetic rule, which we fixed beforehand, turned their energies into a call of growth on one surface, on the other, or with no selectivity. It was right for 22 of 50 published cases (44%), where always saying “no selectivity” is right for 25. Of the 25 selective cases it got 6 and had 3 backwards, and it called 9 of the other 25 selective. Where all the functionals agreed it was right for 19 of 38. On 24 further cases it got 11, as does that same guess. This tests the slabs, the energies and that rule together, and says nothing of any one energy's accuracy. The simpler comparisons of rates that are given here weren't tested themselves, and neither they nor the methods' agreement should be read as a forecast of whether or where a film grows. Each surface is one small, ideal patch, which is taken to stay as it is. A rate is that of the most reactive site that was found, however scarce, so a face with few such sites can seem as reactive as one with many. Steps, grain boundaries, dirt, later reactions, the precursor's decomposition in the gas and the growth of nuclei are left out, so a ratio of first steps' rates isn't a film's selectivity. This method's transition states missed our check against measurements: r²SCAN+rVV10 put 18 of 19, mostly of small molecules on silicon and metals, lower against the gas than experiments do, and was off by 0.38 eV on average (76% of their mean size, or 3.7 decades in a rate at 250 °C), and rev-vdW-DF2 by 0.30 eV (59%). A second check judged r²SCAN+rVV10's mean errors by pass marks that we fixed beforehand. Its measurements are mostly of small molecules, and its desorptions mostly of weakly bound ones, near 200 K. The 55 free-energy barriers to desorption from metals were 22% off, mostly too high, which passes, but is no better than guessing one value for all (rev-vdW-DF2 was 30% off, mostly too low, and misses). Without Au and Ag r²SCAN+rVV10's error is 32%, which would miss. The 31 on bare oxides and graphite were 18% off, which passes (rev-vdW-DF2 was 29% off, and misses). The 20 prefactors of desorption were 1.5 decades off, mostly too high, which only just passes, but is no better than guessing one value for all. The 16 free-energy barriers to a first reaction on metals were 26% off, mostly too low, which misses (rev-vdW-DF2 was 26% off, mostly too low, and misses). The 14 free-energy barriers to a layer's decomposition on metals were 51% off, mostly too high, which misses, and is no better than guessing one value for all (rev-vdW-DF2 was 50% off, and misses). The worst was four times too high, in a perfect layer that left its fragments no free site, and 3 more layers gave no value. The 10 chances that a precursor reacts at a collision were 4.2 decades off, too high in 8, which misses, and is no better than guessing one value for all (rev-vdW-DF2 was 4.0 decades off, too high in 8, and misses). About half of those references are our estimates from the dose that saturates a face, whereas the calculation is for its best site. The 12 chances that H₂ or CH₄ reacts at a collision with a metal were 1.6 decades off, too high in 12, which passes (rev-vdW-DF2 was 1.0 decades off, too high in 10, and passes). The 43 full layers' densities were 27% off, which misses. On metals the outcome was right for 42 of 43 molecules that react on heating, and 18 of 27 that leave whole, which misses. Another 5 of its slowest cases hadn't ended. No rate was checked for a precursor of Mo, Ru or Hf, on a native oxide, or for any precursor on a layer. The SiO₂ slab isn't in its lowest form. The values here count from the slab as it was prepared, unless they say otherwise.", "definitions": "Energies are electronic ones, in eV, with no zero-point term. A binding energy, a top and a reaction energy count from the surface and the molecule apart, and are negative where they lie lower. A reaction's top is its highest saddle, or what stands in for one, and its products may lie higher still. Its barrier is that top above the whole molecule's bound state, as it's given. No barrier was searched between that state and the gas or a path's start, so the desorption barrier is taken as the binding's size. A reaction's values are those of the site where its path was followed, and its product may lie lower at another. A table of the fastest reaction's rates takes each method's own fastest at each temperature. But on a layer each reaction's way in from the gas was followed too, and gives the top where it's the harder step. A layer's loss counts from the intact layer, with any co-reactant apart. It's that of one of the better-held molecules, so a weaker one may go sooner, and the last ones later. A method that has no value for it is given r²SCAN+rVV10's in the fates. Those and the uptakes are a freshly dosed layer's, before any co-reactant. A star marks what is bound to the surface, and ·H a molecule or ligand that has taken up a hydrogen.", "rates": {"about": "Rates are by transition-state theory, from each named method's energies on r²SCAN+rVV10's structures, with a value for each temperature. The spread is the range of the methods' logarithms. rev-vdW-DF2 and optB88-vdW are close kin, so their agreement shows little. Gases are ideal, with their translation, rigid rotation, symmetry number and spin. Calculated vibrations are r²SCAN+rVV10's harmonic ones, of the whole molecule and of the surface's light atoms that it engages. A small imaginary one counts as real, and any under 50 cm⁻¹ is raised to that. Estimated vibrations come from a rule of ours, which turns a gas's rigid motions into soft vibrations and is fitted to calculated ones, so their prefactors are only typical ones. On 919 calculated states, most of them outside that fit, it misses the free energy's thermal part by 12% on average (about 13-fold in a rate at 280 °C), and by far more with bulky ligands, so it's shifted to match a like calculated state where there is one. For a bulky precursor that is bonded or reacting on an insulator's layer, that shift instead comes from fits of ours to how tightly its structure is held, made on about 4,000 calculated states. With each face left out in turn, they miss those states' thermal part by 5% on average (about threefold in a rate at 250 °C). They're less sure in the most crowded states, and at a top that is no saddle. On a conductor's layer the same fits are used, and are less sure, since they were made on insulators. They're corrected there by half of their mean miss on the clean face, for that precursor or else for others. Every site is taken to cover 0.2 nm², to match the calculated one, to ignore its neighbours and to trap each molecule that strikes it while it's empty. Desorption follows from that by detailed balance. “At once” marks a constant over kT/h, about 10¹³ s⁻¹, where this theory fails and no spread is given. A reaction's rate is how fast an unreacted site is converted for good, if that were its only reaction. A product can fall back until its by-product leaves, or until a further step uses it up, which is assumed to take a second. Only the time that a site spends unreacted is counted, so a rate can exceed that step's. A layer's group that leaves as a molecule counts as lost only once it's in the gas. An H atom that splits off an arriving molecule on a metal is assumed not to return. The rate includes the wait for a molecule, so it can't exceed the collisions, and methods that all reach that limit may still differ on the barrier. Tunnelling, other conformers and a weakly bound molecule's free gliding are left out, so the spread isn't the whole error. These are single steps on an ideal face, and not rates of growth.", "celsius": [150, 250, 350], "pressures_Pa": {"precursor": 10, "inhibitor": 100, "co-reactant": 100}}, "surfaces": {"TiN(100)": {"is": "bare TiN(100)", "work_function_eV": {"r²SCAN+rVV10": 2.79}}, "SiO₂": {"is": "amorphous SiO₂ with 4.1 OH per nm²", "note": "This is one patch of 1.5 nm² of one glass, whose sites differ from each other and from other patches'. It has strained small rings, and hollows about 5 Å deep.", "slab's_band_edges_from_the_vacuum_eV": {"r²SCAN+rVV10": {"highest_filled": -8.15, "lowest_empty": -1.93}, "HSE06-D3(BJ)": {"highest_filled": -9.09, "lowest_empty": -1.75}}}}, "precursor_on_the_clean_surfaces": {"TiN(100)": {"cell": "1.16 nm², 104 atoms before the gas, 3×3 k-points and 510 eV", "whole_molecule": {"shortest_distances_Å": {"its H to the face's Ti": 2.2}, "bader_charge_of_the_bound_molecule_e": -0.08, "binding_energy_eV": {"r²SCAN+rVV10": -1.18, "rev-vdW-DF2": -0.95, "optB88-vdW": -1.2, "spread": "0.25 eV (21%)"}, "vibrations": "calculated", "desorption": {"log10_prefactor_per_second_at_250_C": 17.9, "log10_rate_constant_per_second": {"r²SCAN+rVV10": [7.4, 9.0], "rev-vdW-DF2": [7.6, 9.6, 10.9], "optB88-vdW": [4.7, 7.3, 8.9]}}}, "fastest_reaction_by_r²SCAN+rVV10_at_250_C": {"equation": "Ru(EtCp)(dmpd) → Ru(EtCp)* + dmpd*", "doubts": ["Some of these results are doubtful; see the notes after them."], "sort": "scission of its Ru–dmpd bond", "lengths_at_its_top_Å": {"Ru–C, parting": 4.51}, "bader_charge_of_the_gas's_atoms_at_its_end_e": -1.0, "reaction_energy_eV": {"r²SCAN+rVV10": -1.68, "rev-vdW-DF2": -1.23, "optB88-vdW": -1.62, "spread": "0.45 eV (27%)"}, "vibrations": "calculated", "log10_prefactor_per_second_at_250_C": 12.5, "notes_on_the_results": {"doubts": ["One of its bonds parts where no saddle was located, so its saddle is that of another stage.", "On its path the molecule comes near its periodic image, so the values include that contact.", "Its reaction energy is that of a lower form of the product, to which no way was calculated."]}}, "other_reactions": [{"equation": "Ru(EtCp)(dmpd) → C₁₄H₁₉Ru* + H*, by C–H scission, with the H going to the face's N", "r²SCAN+rVV10": {"reaction_energy_eV": -0.44}, "notes_on_the_results": {"doubts": ["At 250 °C its product mostly falls back."]}}, {"equation": "Ru(EtCp)(dmpd) → Ru(dmpd)* + EtCp*", "doubts": ["Some of these results are doubtful; see the notes after them."], "r²SCAN+rVV10": {"reaction_energy_eV": -2.13}, "notes_on_the_results": {"doubts": ["Another proposed path, which might be lower, came to nothing in DFT.", "On its path the molecule comes near its periodic image, so the values include that contact.", "Its reaction energy is that of a lower form of the product, to which no way was calculated."]}}, {"equation": "Ru(EtCp)(dmpd) → C₁₄H₁₉Ru* + H*, by C–H scission, on the face's metal atoms", "r²SCAN+rVV10": {"reaction_energy_eV": -0.71}}]}}, "inhibitor_on_the_clean_surfaces": {"TiN(100)": {"cell": "1.16 nm², 104 atoms before the gas, 3×3 k-points and 540 eV", "whole_molecule": {"shortest_distances_Å": {"its O to the face's Ti": 2.28, "its H to the face's N": 2.18}, "bader_charge_of_the_bound_molecule_e": -0.03, "binding_energy_eV": {"r²SCAN+rVV10": -0.9, "rev-vdW-DF2": -0.77, "optB88-vdW": -0.86, "spread": "0.13 eV (14%)"}, "vibrations": "calculated", "desorption": {"log10_prefactor_per_second_at_250_C": 16.7, "log10_rate_constant_per_second": {"r²SCAN+rVV10": [7.2, 9.0, 10.2], "rev-vdW-DF2": [8.7, 10.2, 11.2], "optB88-vdW": [7.6, 9.4, 10.5], "spread": [1.5, 1.2, 1.0]}}}, "fastest_reaction_by_r²SCAN+rVV10_at_250_C": {"equation": "EtOH → OEt* + H*, by O–H scission, with the H going to the face's N", "doubts": ["Some of these results are doubtful; see the notes after them."], "sort": "scission of its O–H bond at the face's N", "lengths_at_its_top_Å": {"O–H, parting": 1.27, "H–N, forming": 1.26}, "bader_charge_of_the_gas's_atoms_at_its_end_e": -0.27, "vibrations": "calculated", "log10_prefactor_per_second_at_250_C": 12.6, "notes_on_the_results": {"doubts": ["By r²SCAN+rVV10 at 250 °C its H could return within a second, so its rate holds only if that H is carried off."]}}, "other_reactions": [{"equation": "EtOH → C₂H₅O* + H*, by C–H scission, with the H going to the face's N", "notes_on_the_results": {"doubts": ["At 250 °C its product mostly falls back."]}}, {"equation": "EtOH → C₂H₅O* + H*, by C–H scission, on the face's metal atoms"}]}, "SiO₂": {"whole_molecule": {"shortest_distances_Å": {"its O to the face's H": 1.59, "its H to the face's O": 1.91}, "bader_charge_of_the_bound_molecule_e": 0.04, "binding_energy_eV": {"r²SCAN+rVV10": -1.0, "rev-vdW-DF2": -0.98, "optB88-vdW": -1.11, "HSE06-D3(BJ)": -1.01, "ωB97M-V": -0.96, "spread": "0.15 eV (15%)"}, "vibrations": "calculated", "desorption": {"log10_prefactor_per_second_at_250_C": 17.0, "log10_rate_constant_per_second": {"r²SCAN+rVV10": [6.3, 8.3, 9.7], "rev-vdW-DF2": [6.5, 8.5, 9.9], "optB88-vdW": [5.0, 7.3, 8.8], "HSE06-D3(BJ)": [6.1, 8.2, 9.6], "ωB97M-V": [6.7, 8.7, 10.0], "spread": [1.7, 1.4, 1.2]}}}, "fastest_reaction_by_r²SCAN+rVV10_at_250_C": {"equation": "OH* + EtOH → OEt* + H₂O", "doubts": ["Some of these results are doubtful; see the notes after them."], "sort": "condensation of its O–H with the face's O–H group", "lengths_at_its_top_Å": {"O–H, parting": 1.16, "Si–O, forming": 1.79, "H–O, forming": 1.18}, "reaction_energy_with_the_by_product_in_the_gas_eV": {"r²SCAN+rVV10": -0.16, "rev-vdW-DF2": -0.16, "optB88-vdW": -0.21, "HSE06-D3(BJ)": -0.16, "ωB97M-V": -0.19, "spread": "0.05 eV (31%)"}, "desorption_barrier_of_the_by_product_eV": "The products lie under 0.1 eV higher apart than where the path ended, which may be a strained state.", "vibrations": "calculated", "log10_prefactor_per_second_at_250_C": 11.5, "notes_on_the_results": {"doubts": ["A stretch of its way has no located saddle, and a higher one may lie there.", "One of its bonds parts where no saddle was located, so its saddle is that of another stage."]}}, "other_reactions": [{"equation": "EtOH → OEt* + H*, by O–H scission, opening one of the face's Si–O bonds", "notes_on_the_results": {"doubts": ["At 250 °C its product mostly falls back.", "A path with a saddle 0.37 eV lower was passed over, for its poorer product or its other stages."]}}]}}, "inhibitor_layers": {"TiN(100)": {"form": "a layer of C₂H₅O from EtOH, held by O–Ti bonds (EtOH → C₂H₅O* + ½ H₂)", "molecules_in_the_cell": 12, "molecules_per_nm2": 6.7, "bonds_to_the_face": {"O–Ti": {"for_each_molecule": 1.0, "mean_Å": 1.82}}, "share_of_the_face_hidden_from_above": 0.98, "widest_opening_from_above_Å": 0.5, "widest_opening_with_one_missing_Å": 2.6, "energy_of_adding_the_first_eV": {"r²SCAN+rVV10": -1.43, "rev-vdW-DF2": -1.22, "optB88-vdW": -1.38, "spread": "0.21 eV (15%)"}, "loss_by_heat": {"equation": "C₂H₅O* → C₂H₅* + O*", "doubts": ["Some of these results are doubtful; see the notes after them."], "reaction_energy_eV": {"r²SCAN+rVV10": 0.72, "rev-vdW-DF2": 0.97, "optB88-vdW": 0.84, "spread": "0.25 eV (35%)"}, "vibrations": "calculated and estimated", "log10_rate_of_crossing_its_top_per_molecule_per_second": {"r²SCAN+rVV10": [-9.0, -4.7, -1.7], "rev-vdW-DF2": [-9.2, -4.8, -1.8], "optB88-vdW": [-8.1, -3.9, -1.1], "spread": [1.1, 0.9, 0.7]}, "notes_on_the_results": {"doubts": ["By r²SCAN+rVV10 at 250 °C its product mostly falls back, so its rate of crossing is an upper limit on its decomposing by this path.", "In C₂H₅O* → C₂H₅* + O* nothing was followed to the gas. Its products lie where the path ended, which may be far above their lowest places. So the molecule may decompose nearly as fast as it crosses that top."]}}, "loss_by_H₂": {"equation": "C₂H₅O* + H₂ → EtOH + H*", "note": "In r²SCAN+rVV10 its top is crossed far faster than this, and the rate is set by the escape of what leaves.", "reaction_energy_with_the_by_product_adsorbed_eV": {"r²SCAN+rVV10": 0.4, "rev-vdW-DF2": 0.48, "optB88-vdW": 0.53, "spread": "0.13 eV (32%)"}, "reaction_energy_with_the_by_product_in_the_gas_eV": {"r²SCAN+rVV10": 2.13, "rev-vdW-DF2": 2.01, "optB88-vdW": 2.23, "spread": "0.22 eV (10%)"}, "vibrations": "calculated", "log10_rate_per_molecule_per_second": {"rev-vdW-DF2": [-15.9, -11.3, -8.1], "optB88-vdW": [-18.5, -13.4, -9.9]}}}, "SiO₂": {"form": "a layer of C₂H₅O from EtOH, held by O–Si bonds, in place of some of the face's OH (EtOH + OH* → C₂H₅O* + H₂O)", "molecules_in_the_cell": 5, "molecules_per_nm2": 3.4, "height_Å": 2.1, "bonds_to_the_face": {"O–Si": {"for_each_molecule": 1.0, "mean_Å": 1.61}}, "hydrogen_bonds": {"the face's O–H to its O": {"for_each_molecule": 0.2, "mean_Å": 2.04}}, "share_of_the_face_hidden_from_above": 0.62, "widest_opening_from_above_Å": 4.2, "widest_opening_with_one_missing_Å": 4.8, "face's_protons_left_in_the_cell": {"O–H": 1}, "energy_of_adding_the_first_eV": {"r²SCAN+rVV10": -0.2, "rev-vdW-DF2": -0.21, "optB88-vdW": -0.29, "HSE06-D3(BJ)": -0.23, "ωB97M-V": -0.24, "spread": "0.09 eV (45%)"}, "loss_by_heat": {"equation": "C₂H₅O* + H* → EtOH", "doubts": ["Some of these results are doubtful; see the notes after them."], "reaction_energy_with_the_by_product_in_the_gas_eV": {"r²SCAN+rVV10": 2.22, "rev-vdW-DF2": 2.04, "optB88-vdW": 2.22, "HSE06-D3(BJ)": 2.13, "ωB97M-V": 2.23, "spread": "0.19 eV (9%)"}, "vibrations": "calculated", "log10_rate_per_molecule_per_second": {"r²SCAN+rVV10": [-8.2, -3.4, -0.4], "rev-vdW-DF2": [-6.0, -1.8, 0.8], "optB88-vdW": [-8.2, -3.4, -0.2], "HSE06-D3(BJ)": [-7.1, -2.7, 0.0], "ωB97M-V": [-8.3, -3.6, -0.7], "spread": [2.3, 1.8, 1.5]}, "notes_on_the_results": {"doubts": ["Another proposed path, which might be lower, came to nothing in DFT.", "The step C₂H₅O* + H* → EtOH uses up a cell's 1 remaining acidic H, so by itself it can take at most 1 of its 5 molecules, and only thins the layer."]}}, "loss_by_H₂": {"equation": "C₂H₅O* + H₂ → EtOH + H*", "doubts": ["Some of these results are doubtful; see the notes after them."], "reaction_energy_with_the_by_product_in_the_gas_eV": {"r²SCAN+rVV10": 1.33, "rev-vdW-DF2": 1.22, "optB88-vdW": 1.37, "HSE06-D3(BJ)": 1.21, "ωB97M-V": 1.31, "spread": "0.16 eV (12%)"}, "vibrations": "calculated", "log10_rate_per_molecule_per_second": {"r²SCAN+rVV10": [-22.4, -17.4, -14.0], "rev-vdW-DF2": [-21.8, -16.9, -13.6], "optB88-vdW": [-22.5, -17.4, -14.0], "HSE06-D3(BJ)": [-22.2, -17.2, -13.8], "ωB97M-V": [-23.6, -18.4, -14.8], "spread": [1.8, 1.5, 1.2]}, "notes_on_the_results": {"doubts": ["One of its bonds parts where no saddle was located, so its saddle is that of another stage."]}}, "notes_on_the_results": {"doubts": ["By r²SCAN+rVV10 this form wouldn't be taken up in 100 s at 100 Pa and then stay for a second, between 100 and 300 °C, so the layer may not form."]}}}, "precursor_on_a_full_layer": {"TiN(100)": {"cell": "1.78 nm², with 256 atoms in the slab and its layer, 2×2 k-points and a cutoff of 540 eV", "not_searched": ["The clean face's reaction Ru(EtCp)(dmpd) → C₁₄H₁₉Ru* + H*, by C–H scission, on the face's metal atoms wasn't searched here.", "The clean face's reaction Ru(EtCp)(dmpd) → C₁₄H₁₉Ru* + H*, by C–H scission, with the H going to the face's N wasn't searched here."], "whole_molecule": {"shortest_distances_Å": {"its H to an inhibitor's H": 2.22}, "height_of_its_Ru_above_the_undisturbed_layer's_highest_heavy_atom_Å": 4.1, "bader_charge_of_the_bound_molecule_e": 0.0, "binding_energy_eV": {"r²SCAN+rVV10": -0.55, "rev-vdW-DF2": -0.48, "optB88-vdW": -0.74, "spread": "0.26 eV (47%)"}, "vibrations": "estimated", "desorption": {"log10_rate_constant_per_second": {"r²SCAN+rVV10": ["at once", "at once", "at once"], "rev-vdW-DF2": ["at once", "at once", "at once"], "optB88-vdW": [11.5, 12.9, "at once"]}}}}, "SiO₂": "It wasn't calculated, since this layer isn't shown to stay at any of these temperatures, by any of the methods."}, "precursor_on_a_layer_with_one_molecule_missing": {"TiN(100)": {"cell": "1.78 nm², with 248 atoms in the slab and its layer, 2×2 k-points and a cutoff of 540 eV", "not_searched": ["The clean face's reaction Ru(EtCp)(dmpd) → C₁₄H₁₉Ru* + H*, by C–H scission, on the face's metal atoms wasn't searched here.", "The clean face's reaction Ru(EtCp)(dmpd) → C₁₄H₁₉Ru* + H*, by C–H scission, with the H going to the face's N wasn't searched here."], "whole_molecule": {"shortest_distances_Å": {"its Ru to an inhibitor's H": 3.11}, "height_of_its_Ru_above_the_undisturbed_layer's_highest_heavy_atom_Å": 2.6, "bader_charge_of_the_bound_molecule_e": 0.02, "binding_energy_eV": {"r²SCAN+rVV10": -0.71, "rev-vdW-DF2": -0.61, "optB88-vdW": -0.91, "spread": "0.30 eV (42%)"}, "vibrations": "estimated", "desorption": {"log10_rate_constant_per_second": {"r²SCAN+rVV10": [11.7, "at once", "at once"], "rev-vdW-DF2": ["at once", "at once", "at once"], "optB88-vdW": [9.4, 11.2, 12.4]}}}}, "SiO₂": "It wasn't calculated, since this layer isn't shown to stay at any of these temperatures, by any of the methods."}, "comparison": {"about": "These are calculated steps on ideal slabs, and no forecast of whether or where a film grows, even where the methods agree. A rule that we built on such steps called 22 of 50 published cases of selective deposition rightly (44%), where always saying “no selectivity” gets 25. What follows comes from the same states as the rates above. The precursor's uptake is how often an empty site gains it for at least a second. Where the bound molecule stays that long, every collision is assumed to count, less any that a calculated saddle before that state turns back. Otherwise it's the collisions times the chance of its likeliest reaction that leaves its central atom there. It has a range where a product can fall back or carry that atom off, or where the whole molecule, if it ignored its neighbours, would fill most sites but leaves within a second, as the further step that uses that state up takes a second or no time. Where r²SCAN+rVV10 has a by-product leave within that second, its calculated exit is the further step, and gives no range. By our own criterion the inhibitor stays where a lone molecule takes the layer's form within 100 s at 100 Pa, and then can't return to the gas within a second. A form that loses an H to a metal, or an acidic one to a bare metallic nitride's N or a metal's adsorbed O (whose hop to the metal is assumed), stays instead unless it's over 0.2 eV uphill in free energy, with that H adsorbed or gone as H₂ at 0.1 Pa, and always where we lack the H's energy. The layer is then taken to be complete, unless heat removes one of its molecules, or takes one over the top of a scission on a metal (other than a β hydrogen's), within a second, which may only thin it, and the precursor then has no rate. Nor has it where a form that wouldn't last crosses such a top, or loses one of two fragments other than H, sooner than it returns to the gas. Otherwise, where no form stays the surface is taken to be clean, though a few molecules may still break there, and where only another form does, whose layer wasn't calculated, the precursor has no rate. A layer is full by our own cut-off on what a further molecule gains, and a missing molecule's site is as it was before the inhibitor came. Further bonds, cross-links and reactions of a molecule's leftover ligands are left out, and only a few sorts of loss were searched. A form that has given off a by-product is assumed not to return, though on a hydroxylated oxide it might, by taking a neighbouring OH's proton.", "the_inhibitor's_fate": {"TiN(100)": {"r²SCAN+rVV10": ["stays", "stays", "stays"], "rev-vdW-DF2": ["stays", "stays", "stays"], "optB88-vdW": ["stays", "stays", "stays"]}, "SiO₂": {"r²SCAN+rVV10": ["reacts too slowly to stay", "reacts too slowly to stay", "reacts too slowly to stay"], "rev-vdW-DF2": ["reacts too slowly to stay", "reacts too slowly to stay", "reacts too slowly to stay"], "optB88-vdW": ["reacts too slowly to stay", "reacts too slowly to stay", "reacts too slowly to stay"], "HSE06-D3(BJ)": ["reacts too slowly to stay", "reacts too slowly to stay", "reacts too slowly to stay"], "ωB97M-V": ["reacts too slowly to stay", "reacts too slowly to stay", "reacts too slowly to stay"]}}, "log10_of_the_precursor's_uptake_on_TiN(100)_over_that_on_SiO₂": {"without the inhibitor": {"r²SCAN+rVV10": ["-6.9 to 3.4", "0.4 to 2.6", "-0.7 to 1.1"], "rev-vdW-DF2": ["-10.3 to 2.4", "-1.4 to 1.2", "-2.4 to 0.0"], "optB88-vdW": ["-5.8 to -1.6", -1.4, -2.4], "spread": [5.0, 4.0, 3.5]}}, "at_250_C": {"the inhibitor": "By r²SCAN+rVV10, on TiN(100) the inhibitor stays, and on SiO₂ it reacts too slowly to stay. On TiN(100) the layer's form lasts only if the H that it loses is carried off. On SiO₂ the inhibitor would react in about 10^2.5 s, so a longer dose or a slightly lower barrier would leave some of it.", "without the inhibitor": "By r²SCAN+rVV10, on TiN(100) the precursor is taken up by reacting (Ru(EtCp)(dmpd) → Ru(EtCp)* + dmpd*), at about 10^-3 s⁻¹, or at about 10^0 s⁻¹ if the product of another path (Ru(EtCp)(dmpd) → C₁₄H₁₉Ru* + H*, by C–H scission, with the H going to the face's N), which can fall back, is used up at once. On TiN(100) part of that reaction's way has no calculated top, so the rate may be too high. On SiO₂ the precursor is taken up by reacting (O–H* + Ru(EtCp)(dmpd) → O–Ru(EtCp)* + Hdmpd), at very roughly 10^-3 s⁻¹. On SiO₂ the top is approximate, so the rate is rough. Its calculated uptake is left undecided between the two by r²SCAN+rVV10 and rev-vdW-DF2, but at least tenfold faster on SiO₂ by optB88-vdW."}}, "run_times": {"about": "Measured hours of all the calculations that this pair draws on, most of which other records share. A card is a GPU.", "programs": ["dft", "dft", "PET-MAD-S 1.6.0", "dft-python", "simple-dftd3 1.7"], "r²SCAN+rVV10": {"core_hours": 2913.05, "card_hours": 1.24}, "rev-vdW-DF2": {"core_hours": 258.55}, "optB88-vdW": {"core_hours": 290.94}, "HSE06-D3(BJ)": {"core_hours": 8.7, "card_hours": 0.21}, "ωB97M-V": {"core_hours": 1.73, "card_hours": 0.51}, "searches, and other runs": {"core_hours": 1216.94, "card_hours": 0.28}}}